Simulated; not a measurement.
{"formula": "La2MnVO6", "space_group": "P2_1/c", "property": "lattice thermal conductivity", "of": {"temperature_K": 600}, "method": {"name": "the phonons' Boltzmann equation with three-phonon, four-phonon and isotope scattering but none by spins, and wave-like tunnelling between branches, on forces from r²SCAN+U", "program": "The DFT code, phono3py 4.13 and FourPhonon 1.3, with our own scripts for the force constants", "known_error": "Our test against measurement left out runs that failed such a check."}, "notes": ["The crystal is taken as perfectly ordered, and any mixing of its elements on one kind of site, as in a solid solution, would usually lower the conductivity, and greatly if their masses differ widely.", "The forces are those of the ferromagnetic state that was calculated, at 0 K. Heat that the spins carry is left out, and so is their scattering of phonons. That scattering would lower the lattice's part, above all where the spins are disordered. In our test at 300 K, MnF₂, MnO and MnTe, and NiO and Fe₂O₃ with a U, came out at 0.7 to 1.4 times their measured conductivities, but Cr₂O₃ at 3.4 times.", "Wavevectors q are in the reciprocal axes of the conventional cell.", "The remaining notes are on the crystal's structure and ground state.", "In our tests on oxides, the gap in r²SCAN with a U missed measured ones by 0.5 eV on average, and was about as often too wide as too narrow.", "r²SCAN+U can choose the wrong magnetic order, or give one to a crystal that really has none."], "caution": "Some of these results are doubtful; see the notes after them.", "values": {"conductivity_W_per_m_K": null}, "structure": {"cell": {"a": 5.587, "b": 5.614, "c": 9.729, "beta": 125.02}, "sites": [["La", "4e", 0.256, 0.0417, 0.7486], ["Mn", "2a", 0, 0, 0], ["V", "2d", 0.5, 0, 0.5], ["O", "4e", 0.1749, 0.0206, 0.2599], ["O", "4e", 0.2614, 0.6968, 0.0437], ["O", "4e", 0.3537, 0.2246, 0.0467]], "relaxed_in": "r²SCAN+U (U = 1.7 eV on Mn and 1 eV on V)", "starting_structure": "a calculated one from the Materials Project"}, "ground_state": {"method": "r²SCAN+U", "program": "dft", "energy_above_hull_meV_per_atom": 0, "magnetic_order": "ferromagnetic", "kind_of_order_is_decided_in_this_method": false}, "notes_on_the_results": {"notes": ["The conductivity isn't settled, since the fitted force constants miss the cubic forces by 34.0%, where the limit is 25%. That is a failure of the fit, which in a magnet or a metal can come of the electrons changing their state as the atoms move.", "Its phonons' widths are on average 8.6% of their frequencies, where we trust this perturbation theory only up to 8%. The solution itself came to 1.82 W/(m K), as a mean over directions. That and the figures below may be far off, and count as no values. In our tests, crystals that were too anharmonic mostly came out at 0.4 to 0.9 times their measured conductivities, but CuI at 4 times. The force constants were fitted to the forces in 70 randomly displaced supercells, with Born charges found by perturbation theory with PBEsol+U, on the crystal as relaxed in that, with a U of 3.9 eV on Mn and 2.4 eV on V.", "By direction, the solution came to 1.85 W/(m K) along a, 1.76 along b and 1.89 along c.", "The heat capacity is 3.15 MJ/(m³ K). In displacements as large as classical thermal motion's, the cubic forces are 23% of the harmonic ones. The strongest bonds set that figure, which says little of a loosely held atom. Over all the modes, most of which carry little heat, the phonons' widths are on average 8.6% of their frequencies. Four-phonon collisions make 7% of the scattering of those that carry the heat.", "Half of the heat is carried by phonons below 57 cm⁻¹, and nine tenths below 311, in a spectrum that reaches 629. Half is carried by free paths of over 8.7 nm, in modes that hold 0.50% of the heat capacity. Half is carried by phonons that are faster than 2.8 km/s, and half by those that live longer than 2.9 ps. These medians follow whichever modes still carry the heat, so more scattering can raise them.", "By frequency, in steps of 50 cm⁻¹ from zero, the shares of the heat are 44, 30, 5, 5, 4, 1, 1, 2, 2 and 3%, with 3% above 500. By branch, counted from the lowest at each wavevector, the first 6 carry 14, 29, 24, 2, 3 and 1%, and the other 54 together 27%.", "These are the 8 modes with the largest shares of the heat on this mesh of 405 wavevectors, each with its number of equivalent wavevectors, its frequency, speed and lifetime, and their joint share: branch 3 at q = (1/9, 0, −1/5), ×2, 48 cm⁻¹, 6.1 km/s, 7.3 ps, 4.0%; branch 3 at q = (1/9, 0, 0), ×2, 49 cm⁻¹, 5.8 km/s, 7.3 ps, 3.8%; branch 2 at q = (0, 1/9, 0), ×2, 23 cm⁻¹, 3.4 km/s, 21 ps, 3.3%; branch 3 at q = (0, 1/9, 0), ×2, 35 cm⁻¹, 5.0 km/s, 9.9 ps, 3.3%; branch 3 at q = (0, 1/9, 1/5), ×4, 63 cm⁻¹, 5.3 km/s, 4.7 ps, 3.3%; branch 2 at q = (0, 0, 1/5), ×2, 31 cm⁻¹, 3.5 km/s, 14 ps, 2.6%; branch 3 at q = (0, 0, 1/5), ×2, 48 cm⁻¹, 5.5 km/s, 4.8 ps, 2.3%; branch 3 at q = (1/9, 1/9, 0), ×4, 60 cm⁻¹, 5.4 km/s, 2.9 ps, 2.1%. The modes nearest Γ also stand for the longer waves that the mesh misses, so their shares, and those of the lowest frequencies, depend on the mesh.", "It would be 4% higher without four-phonon scattering, the same with one isotope of each element, and the same by relaxation times, which treat every collision as resisting the flow. Tunnelling between modes gives 44% of it, or 0.80 W/(m K), which is left out of the shares of the heat above. Our own correction for the longest sound waves, which phono3py's mesh samples poorly, gives 9% of the conductivity. In grains of 100 nm, whose walls scatter every phonon, it is 1.67 W/(m K), or 92% as much. Of the heat in those grains, tunnelling aside, half is carried below 63 cm⁻¹ and nine tenths below 359, and the lowest three branches carry 62%. With the bulk crystal's tunnelling, the conductivity within such a grain is 1.69 W/(m K) along a, 1.62 along b and 1.75 along c. Tunnelling isn't calculated again for the mean values without four-phonon scattering, with one isotope of each element and in grains, but is held at 0.80 W/(m K).", "By the fitted force constants, the lowest optical mode at Γ is 84 cm⁻¹, with 90% of its kinetic energy on La; and the lowest mode of the waves that double the cell, at q = (1/2, 1/2, 1/2), is 61 cm⁻¹, with 85% of its kinetic energy on La.", "At 600 K its phonons are strongly damped. Heat then also shifts their frequencies, which is left out, and can change the value by a third or more.", "A separate calculation of its harmonic spectrum, by frozen waves, found no imaginary mode at its own wavevectors.", "The remaining notes are on the crystal's structure and ground state.", "The magnetic order is undecided, since the lowest states are too close to rank with confidence.", "The gap depends on the order: in r²SCAN+U and on the same k-points, another state, with opposed spins and no net moment, has a gap that is 0.09 eV wider."]}, "run_times": {"this_property": ["Drawing of randomly displaced supercells: 2 s on 4 vCPUs (Intel Xeon).", "r²SCAN+U single point, 74 runs (spin-polarised): from 48 s (60 atoms, 2×2×2 k-mesh) to 9.3 min (100 atoms, 6 k-points) on 16 vCPUs (AMD EPYC), summing to 3.2 h.", "PBEsol+U single point, 4 runs (20 atoms, spin-polarised): from 31 s (24 k-points, light settings) to 63 s (36 k-points) on 4 vCPUs (Intel Xeon), summing to 3.0 min.", "PBEsol+U single point, 2 runs (20 atoms, spin-polarised): 18 s (150 k-points) and 24 s (192 k-points) on 16 vCPUs (AMD EPYC).", "PBEsol+U search for the lowest filling of the orbitals, 2 runs (20 atoms, 12 k-points, spin-polarised, light settings): 32 s to 11 min each on 4 vCPUs (Intel Xeon).", "PBEsol+U relaxation (20 atoms, 72 k-points, spin-polarised, 7 steps): 28 s on 16 vCPUs (AMD EPYC).", "PBEsol+U single point with band energies, 2 runs (20 atoms, 150 k-points, spin-polarised): 17 s (bands at 38 k-points) and 35 s (bands at 165 k-points) on 16 vCPUs (AMD EPYC).", "PBEsol+U DFPT permittivity and Born charges with their ground state (20 atoms, 96 k-points, 384-point k-mesh for the field's response in a reduced basis, spin-polarised): 8.1 min on 16 vCPUs (AMD EPYC).", "phono3py and FourPhonon, phonon Boltzmann transport with three-phonon scattering and randomly sampled four-phonon processes, after a fit of force constants to given forces (20 atoms, 405 three-phonon q-points): 6.1 min on 16 vCPUs (Intel Xeon).", "Together these used 56 vCPU-hours."]}}